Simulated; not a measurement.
{"formula": "Nb3Te4", "space_group": "P6_3/m", "property": "surface energy and work function", "of": {"face": "(1 1 -2 0)", "terminations": ["Te, with Nb (out of NbTe2) at 1.08 Å, NbTe (out of NbTe2) at 2.10 Å and Te at 3.14 Å beneath it as cut", "Nb, with Te (out of NbTe2) at 0.62 Å, 2 Te (out of NbTe2) at 1.71 Å, Nb at 2.31 Å and Nb at 3.17 Å beneath it as cut"]}, "method": {"name": "r²SCAN+rVV10 on a slab", "program": "dft", "known_error": "In our r²SCAN tests, work functions were 0.2 eV too low on average and up to 0.7 (37 faces of 16 crystals), and five elements' mean surface energies within 21% of measurement; compounds' are untested."}, "notes": ["The surface stress is rough: in our test on one face of a metal, it went from 0.8 to 1.9 N/m with the mesh and the thickness.", "The cut isn't flat, but goes round some atoms.", "The cut breaks 11.8 Nb–Te (2.90 to 3.00 Å) bonds per nm², for the two new faces together.", "The slab's two sides differ, so its energy and stress are their means, and any pair of numbers is in the order of the terminations.", "The slab is bare and stoichiometric. A learned potential (PET-OMat) chose its cut and starting positions, from which r²SCAN+rVV10 relaxed it, with its middle held. A reconstruction may have been missed, and no other thickness was tried.", "The values leave out spin–orbit coupling."], "caution": "The crystal's structure or ground state is in some doubt; see the notes after the results.", "structure": {"cell": {"a": 10.732, "c": 3.65}, "sites": [["Nb", "6h", 0.4889, 0.1019, 0.25], ["Te", "2c", "1/3", "2/3", 0.25], ["Te", "6h", 0.3368, 0.2723, 0.25]], "relaxed_in": "r²SCAN+rVV10", "starting_structure": "a measured one from the Crystallography Open Database", "slab": {"atoms": 28, "thickness_A": 10.7, "surface_cell": {"a": 3.65, "b": 18.59, "gamma": 90.0}}}, "values": {"mean_surface_energy_J_per_m2": 0.8, "work_function_eV": [4.17, 3.98], "mean_tensile_surface_stress_averaged_over_directions_N_per_m": 0.7, "outer_atoms_move_out_from_slab_middle_A": [{"Te": 0.16}, {"Nb": -0.2}]}, "ground_state": {"method": "r²SCAN+rVV10", "program": "dft", "energy_above_hull_meV_per_atom": 0, "magnetic_order": "none"}, "notes_on_the_results": {"notes": ["The remaining notes are on the crystal's structure and ground state.", "Learned potentials relaxed some other structures of this formula and put them higher, and DFT didn't calculate them, so one may still be lower."]}, "run_times": {"this_property": ["The learned potential PET-OMat, first guess at the structure, which DFT may not use (14 atoms): 10 s on 4 vCPUs (AMD EPYC).", "The learned potential PET-OMat, screening and relaxations of candidate slabs, 3 runs (at most 112 atoms): from 90 s (1 face) to 3.5 min (10 faces) on 16 vCPUs, summing to 7.0 min.", "r²SCAN+rVV10 relaxation in a fixed cell, 3 runs (cell with vacuum, 5 steps): from 8.4 min (28 atoms, 20 k-points) to 33 min (42 atoms, 20 k-points) on 16 vCPUs, summing to 51 min.", "r²SCAN+rVV10 single point, 6 runs: from 26 s (14 atoms, 630 k-points) to 12 min (42 atoms, 30 k-points, cell with vacuum) on 16 vCPUs (AMD EPYC), summing to 18 min.", "Together these used 20 vCPU-hours.", "These runs were for 3 cuts of its faces together."]}}